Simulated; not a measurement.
{"formula": "Y5Ir2Ag", "space_group": "I4/mcm", "property": "orbital make-up of the electronic states", "method": {"name": "r²SCAN, with Löwdin's projections of the states", "program": "our DFT code", "known_error": "In our tests on 61 crystals, our DFT code and VASP agreed within 0.05 eV on a centre and 1 point on a share nine times in ten, but another choice of orbitals often changes a share by 10 to 60% of itself, and typically moves a centre by 0.1 eV, or by 0.3 for an early metal's d and 0.7 for a metal's p."}, "notes": ["Our DFT code projects the states on free atoms' orbitals, made orthogonal by Löwdin's method, and our own script averages over energy, so counts and shares are approximate.", "A shell's centre is the mean energy of the middle 80% of its filled states, over all its element's atoms, and its marks are the means around their 10% and 90% points. Its count includes its share of the bonds, so a formally empty shell has one too.", "Energies are from the Fermi level, and states are counted down to −12 eV, or −17 for Y 4d. A shell may have gaps between its marks, so its centre is a mean and needn't be a level. Weight in a distant band can pull a mark far out, and the centre too.", "Densities of states are of both spins, and are converged to about 5%, except beside narrow peaks and in dips. Those at the Fermi level are averaged over about 0.1 eV, so beside a steep edge they take in its tail.", "The rest of the states lies in shells that aren't named, such as most elements' outer s, or in no orbital, as between the atoms. Most metals' empty p shells aren't projected on, so their neighbours' counts and shares take in part of that weight.", "The d shell of Y is wide enough to take in part of the neighbours' states, so its weight in the filled states and at the Fermi level can be too high.", "These states are calculated without spin–orbit coupling, which would split Ir 5d."], "values": {"filled_shells": {"Y 4d": {"electrons_per_atom": 2.0, "centre_eV": -2.08, "lower_mark_eV": -4.1, "upper_mark_eV": -0.2}, "Ir 5d": {"electrons_per_atom": 8.1, "centre_eV": -2.75, "lower_mark_eV": -3.6, "upper_mark_eV": -1.7}, "Ag 4d": {"electrons_per_atom": 9.8, "centre_eV": -5.06, "lower_mark_eV": -5.1, "upper_mark_eV": -4.9}}, "states_at_the_fermi_level_per_eV_per_atom": 0.65, "mean_states_per_eV_per_atom_in_ranges_from_the_fermi_level": {"−1.5 to 0 eV": 0.56, "−0.3 to 0 eV": 0.83, "0 to 0.3 eV": 0.72, "0 to 1.5 eV": 1.02}, "shares_at_the_fermi_level_percent": {"Y 4d": 71, "Ir 5d": 7, "Ag 4d": 1, "the rest": 21}, "states_at_the_fermi_level_per_eV_per_atom_of_its_element": {"Y 4d": 0.73, "Ir 5d": 0.19, "Ag 4d": 0.036}}, "structure": {"cell": {"a": 7.692, "c": 13.513}, "sites": [["Y", "4c", 0, 0, 0], ["Y", "16l", 0.1601, 0.6601, 0.1353], ["Ir", "8h", 0.3597, 0.8597, 0], ["Ag", "4a", 0, 0, 0.25]], "relaxed_in": "r²SCAN", "starting_structure": "a calculated one from the Alexandria database"}, "ground_state": {"method": "r²SCAN", "program": "our DFT code", "energy_above_hull_meV_per_atom": 4, "magnetic_order": "none"}, "notes_on_the_results": {"notes": ["Within 1.5 eV of the Fermi level the density of states, per eV and atom and averaged over about 0.1 eV, is highest (1.45) at +0.75 eV. Within 1.5 eV of the Fermi level it is lowest (0.34) at −0.70 eV."]}, "run_times": {"this_property": ["Our DFT code, r²SCAN single point with density of states (16 atoms, 6×6×6 k-mesh, 10×10×10 k-mesh for the density of states): 39 s on 16 vCPUs (AMD EPYC)."]}}